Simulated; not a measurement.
{"formula": "Ga8As7P", "space_group": "F-43m", "property": "infrared spectrum", "method": {"name": "r²SCAN, from the harmonic vibrations at Γ and the Born charges", "program": "dft", "known_error": "In our tests of r²SCAN on 200 measured infrared and Raman lines of 41 crystals, half of the frequencies were within 1.6% and nine in ten within 7%, soft ones worst, but no intensity was compared with a measurement."}, "notes": ["By symmetry, the optical modes are 3A1 + 3E, seen in Raman spectra alone; 8T2, seen in both Raman and infrared spectra; and 4T1, seen in neither.", "Only a few kinds of bond are examined in naming a mode's motion, so it may also stretch others.", "The lines are at their harmonic, transverse frequencies. Stability away from Γ wasn't calculated. Intensities are areas, averaged over directions and for a mole of the formula as it's written. A relative one has the largest as 100, and is null where symmetry forbids the line. Only the main shares of the kinetic energy are given.", "The remaining notes are on the crystal's structure and ground state.", "The gap in r²SCAN is typically 20 to 30% too narrow, by our tests."], "structure": {"cell": {"a": 11.278}, "sites": [["Ga", "16e", 0.1251, 0.1251, 0.1251], ["Ga", "16e", 0.6227, 0.6227, 0.6227], ["As", "4a", 0, 0, 0], ["As", "24g", -0.0001, 0.25, 0.25], ["P", "4b", 0.5, 0.5, 0.5]], "relaxed_in": "r²SCAN", "starting_structure": "an ordered model of a disordered alloy, made by putting other elements into a structure from the Materials Project or the Crystallography Open Database and relaxing it with the learned potential PET-OMat"}, "values": {"infrared_active_lines": 8, "strongest_line_cm-1": 267, "its_intensity_km_per_mol": 2148, "total_intensity_km_per_mol": 3308, "highest_polar_longitudinal_frequency_cm-1": 344, "lines": [{"frequency_cm-1": 65, "symmetry": "E", "relative_intensity": null, "raman_active": true, "kinetic_energy": "Ga 51%, As 49%"}, {"frequency_cm-1": 65, "symmetry": "T1", "relative_intensity": null, "raman_active": false, "kinetic_energy": "Ga 51%, As 49%"}, {"frequency_cm-1": 67, "symmetry": "T2", "relative_intensity": 0, "raman_active": true, "kinetic_energy": "Ga 56%, As 40%"}, {"frequency_cm-1": 84, "symmetry": "T1", "relative_intensity": null, "raman_active": false, "kinetic_energy": "Ga 58%, As 42%"}, {"frequency_cm-1": 88, "symmetry": "T2", "relative_intensity": 0, "raman_active": true, "kinetic_energy": "Ga 65%, As 27%"}, {"frequency_cm-1": 209, "symmetry": "A1", "relative_intensity": null, "raman_active": true, "kinetic_energy": "Ga 51%, As 49%"}, {"frequency_cm-1": 214, "symmetry": "T2", "relative_intensity": 0, "raman_active": true, "kinetic_energy": "Ga 59%, As 40%"}, {"frequency_cm-1": 229, "symmetry": "T2", "relative_intensity": 0, "raman_active": true, "kinetic_energy": "As 82%, Ga 17%"}, {"frequency_cm-1": 235, "symmetry": "A1", "relative_intensity": null, "raman_active": true, "kinetic_energy": "Ga 73%, As 27%"}, {"frequency_cm-1": 239, "symmetry": "E", "relative_intensity": null, "raman_active": true, "kinetic_energy": "Ga 99%"}, {"frequency_cm-1": 239, "symmetry": "A1", "relative_intensity": null, "raman_active": true, "kinetic_energy": "Ga 76%, As 24%", "motion": "stretches Ga–As"}, {"frequency_cm-1": 242, "symmetry": "T2", "relative_intensity": 5, "raman_active": true, "kinetic_energy": "As 60%, Ga 39%", "motion": "stretches Ga–As"}, {"frequency_cm-1": 249, "symmetry": "T1", "relative_intensity": null, "raman_active": false, "kinetic_energy": "As 57%, Ga 43%", "motion": "stretches Ga–As"}, {"frequency_cm-1": 255, "symmetry": "T2", "relative_intensity": 6, "raman_active": true, "kinetic_energy": "As 55%, Ga 45%", "motion": "stretches Ga–As"}, {"frequency_cm-1": 260, "symmetry": "E", "relative_intensity": null, "raman_active": true, "kinetic_energy": "As 50%, Ga 50%", "motion": "stretches Ga–As"}, {"frequency_cm-1": 261, "symmetry": "T1", "relative_intensity": null, "raman_active": false, "kinetic_energy": "As 52%, Ga 48%", "motion": "stretches Ga–As"}, {"frequency_cm-1": 267, "symmetry": "T2", "relative_intensity": 100, "raman_active": true, "kinetic_energy": "Ga 51%, As 49%", "motion": "stretches Ga–As"}, {"frequency_cm-1": 336, "symmetry": "T2", "relative_intensity": 43, "raman_active": true, "kinetic_energy": "P 82%, Ga 18%", "motion": "stretches Ga–P"}]}, "ground_state": {"method": "r²SCAN", "program": "dft", "energy_above_hull_meV_per_atom": 3, "magnetic_order": "none"}, "notes_on_the_results": {"notes": ["The Born charges, as means over directions and each element's atoms, are 2.15 for Ga, −2.11 for As and −2.41 for P. A flat surface's strongest phonon polariton, at which the permittivity is −1, lies at 281 cm⁻¹."]}, "run_times": {"this_property": ["r²SCAN DFPT Γ-point phonons, permittivity and Born charges with their ground state (16 atoms, 4×4×4 k-mesh, 7×7×7 k-mesh for the density and further k-points of its own for the field's response): 97 s on 16 vCPUs (AMD EPYC)."]}}